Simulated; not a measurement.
{"material": "amorphous B₅₃Si₄₇ oxide", "family": "silicate glasses and oxynitrides", "design": {"base": "B", "second": "Si", "second_percent": 47, "third": null, "third_percent": 0, "fourth": null, "fourth_percent": 0, "nitrogen": 0}, "nominal_atomic_percent": {"B": 19.38, "O": 63.44, "Si": 17.18}, "method": "One cell of this glass, which learned potentials quenched from the melt and DFT then relaxed. One cell's values scatter about the glass's. Springs kept the hot anions from pairing. So fast a quench leaves more disorder than a real glass has, and the composition may really crystallise or unmix. VASP then calculated the cells in r²SCAN+rVV10 at one k-point, without spin. A cell counts as relaxed if no force is over 0.15 eV/Å. A learned potential proposes how the ions follow a strain or a field, and directions in which it slides are pinned. That can leave one cell's modulus a fifth too high. The moduli are Voigt's averages, an upper bound. Neighbours are counted within 1.32 times the cation's usual distance to its three nearest anions, and their means are over the cations. The mean bond length averages each kind of bond's median. The formation energy is from the elements' crystals and molecules, whose runs had their own cutoff and k-meshes, with no correction. The electrons' responses are plain r²SCAN's. The spectrum is of independent electrons on a finer mesh, with the empty bands raised by HSE06's shift. Tauc's line is fitted where α is 30,000 to 200,000 per cm, and no gap is given where it ends well below the cells' lowest transitions. The index is at 633 nm, from ε∞ in a finite field, with that spectrum's dispersion.", "check_against_measurements": {"summary": "Against measurements on dense films and bulk glasses of oxides and oxynitrides, this method's mean error, and its root-mean-square error in a change, were: density 1% low and 5% (45 cases); Young's modulus 18% low and 21% (29 cases); index 1% high and 3% (34 cases); dielectric constant κ 3% low and 37% (76 cases); Tauc gap 13% low and 23% (31 cases, and 1 with no value). Over amorphous materials of all sorts, they were 1% high and 2% for 50 bond lengths, and 1% high and 13% for 53 coordination numbers. No formation energy or thermal conductivity was compared.", "properties": {"density": {"bar": "met", "least_change_taken_as_resolved": "12%"}, "Young's modulus": {"bar": "missed, with an error in a change of 21% (23% among films), against a bar of 11% and 64% for predicting no change", "least_change_taken_as_resolved": "26%"}, "refractive index": {"bar": "missed, with an error in a change of 4.1% among films, against a bar of 3.5% and 19% for predicting no change", "least_change_taken_as_resolved": "7%"}, "dielectric constant κ": {"bar": "missed, with an error in a change of 37% (45% among films), against a bar of 15% and 90% for predicting no change", "least_change_taken_as_resolved": "57%"}, "Tauc gap": {"bar": "missed, with an error in a change of 23%, against a bar of 9% and 39% for predicting no change", "least_change_taken_as_resolved": "26%"}, "mean bond length": {"bar": "missed, with an error in a change of 2.7% among films, against a bar of 2% and 22% for predicting no change", "least_change_taken_as_resolved": "4%"}, "mean coordination number": {"bar": "missed, with an error in a change of 13% (15% among films), against a bar of 10% and 69% for predicting no change", "least_change_taken_as_resolved": "17%"}}}, "atoms_in_the_cell": {"B": 20, "O": 66, "Si": 18}, "density_g_per_cm3": 2.074, "youngs_modulus_gpa": 37.552, "mean_coordination": 3.447, "mean_bond_length_angstrom": 1.508, "formation_energy_ev_per_atom": -2.731, "static_dielectric_constant": 3.541, "refractive_index": 1.468, "tauc_gap_ev": 8.359, "bulk_modulus_gpa": 18.563, "shear_modulus_gpa": 16.147, "electronic_dielectric_constant": 2.133, "hse06_gap_between_levels_at_gamma_ev": 7.54, "failures": [], "structure_from_the_learned_potential": {"cubic_cell_side_angstrom": 11.444, "positions_angstrom": {"B": [[11.385, 9.07, 6.37], [10.093, 2.254, 1.122], [6.677, 2.12, 5.418], [3.07, 5.698, 4.043], [5.88, 11.268, 5.447], [7.6, 0.245, 1.326], [2.634, 7.048, 8.196], [7.601, 9.598, 5.523], [9.348, 9.494, 9.66], [9.107, 4.591, 0.898], [7.015, 7.427, 4.632], [1.862, 1.969, 4.959], [1.349, 0.139, 3.319], [8.192, 3.528, 6.906], [0.088, 10.038, 8.662], [6.718, 5.083, 10.27], [9.309, 0.838, 3.057], [9.346, 1.602, 7.858], [11.144, 5.597, 0.626], [6.911, 3.693, 0.724]], "O": [[9.802, 3.452, 0.563], [3.636, 0.127, 9.363], [5.527, 5.79, 10.178], [4.312, 5.731, 3.44], [7.924, 8.419, 4.938], [1.18, 10.849, 8.634], [6.272, 2.775, 1.48], [7.594, 7.272, 7.925], [4.745, 0.086, 4.742], [10.929, 5.963, 4.161], [6.273, 0.674, 9.557], [7.82, 4.529, 1.321], [2.875, 4.903, 5.118], [6.807, 7.994, 10.489], [1.958, 8.93, 0.854], [6.286, 9.979, 5.555], [1.425, 10.211, 3.238], [10.548, 10.17, 9.604], [11.141, 10.224, 5.675], [7.637, 2.987, 5.783], [4.27, 8.129, 11.044], [0.589, 5.36, 6.475], [9.299, 8.125, 9.715], [11.31, 10.342, 1.171], [10.837, 1.416, 0.349], [9.779, 5.761, 0.754], [8.173, 10.2, 9.67], [1.12, 2.931, 5.58], [1.204, 0.889, 2.175], [7.726, 4.722, 7.355], [8.388, 0.031, 2.433], [2.584, 4.0, 7.542], [8.112, 0.567, 0.093], [7.91, 5.703, 9.991], [0.434, 5.463, 1.768], [6.666, 3.82, 10.82], [2.043, 6.452, 3.537], [8.571, 10.359, 6.068], [3.199, 2.224, 4.847], [0.104, 7.896, 5.712], [5.74, 6.575, 1.177], [10.034, 0.775, 7.018], [3.209, 7.35, 7.166], [3.914, 7.991, 2.205], [11.417, 9.045, 7.732], [4.526, 1.487, 11.383], [0.316, 5.58, 10.859], [9.553, 6.3, 6.411], [9.76, 1.966, 2.423], [6.65, 0.854, 5.967], [0.151, 7.98, 2.525], [2.631, 6.379, 0.398], [1.368, 0.776, 4.522], [7.028, 6.341, 5.448], [4.225, 1.504, 2.541], [4.353, 2.605, 9.027], [6.246, 0.178, 1.509], [8.813, 1.206, 9.05], [6.219, 7.553, 3.549], [9.735, 0.565, 4.324], [5.777, 2.478, 4.459], [2.568, 4.295, 10.135], [1.611, 0.25, 11.08], [2.012, 6.753, 9.306], [9.21, 2.929, 7.563], [1.811, 1.971, 9.074]], "Si": [[0.515, 6.473, 3.027], [5.294, 1.487, 1.337], [4.469, 1.57, 4.135], [1.79, 4.316, 6.165], [11.004, 6.376, 5.735], [5.567, 7.154, 11.092], [7.915, 7.289, 9.523], [7.82, 0.317, 9.94], [2.038, 0.424, 9.537], [7.978, 6.197, 6.765], [5.064, 6.924, 2.629], [9.882, 11.233, 5.74], [0.847, 9.327, 1.989], [3.161, 7.881, 0.775], [0.511, 0.355, 0.794], [1.907, 5.699, 10.56], [4.765, 1.219, 9.802], [2.837, 3.229, 8.931]]}}, "structure_relaxed_by_dft": {"cubic_cell_side_angstrom": 11.249, "positions_angstrom": {"B": [[11.032, 8.867, 6.114], [9.944, 2.419, 1.074], [6.059, 1.511, 6.292], [3.117, 5.626, 3.796], [5.279, 10.616, 5.73], [7.595, 0.271, 1.459], [2.772, 7.001, 7.822], [7.328, 9.518, 5.434], [9.301, 9.283, 9.426], [8.907, 4.711, 0.747], [7.055, 7.442, 4.358], [1.864, 1.819, 5.003], [1.319, 0.033, 3.341], [7.743, 3.234, 7.095], [0.243, 9.768, 8.444], [6.433, 5.023, 10.016], [9.209, 1.127, 3.129], [9.252, 1.655, 7.856], [10.951, 5.615, 0.378], [6.766, 3.741, 0.754]], "O": [[9.558, 3.541, 0.413], [3.718, 0.074, 9.344], [5.27, 5.768, 9.854], [4.372, 5.783, 3.242], [7.898, 8.449, 4.812], [1.372, 10.524, 8.445], [6.326, 2.753, 1.566], [7.484, 7.035, 7.514], [4.51, 10.95, 4.647], [10.819, 5.644, 3.974], [6.317, 0.72, 9.64], [7.645, 4.679, 1.24], [2.941, 4.76, 4.831], [6.632, 7.94, 9.953], [1.793, 8.816, 0.749], [5.985, 9.448, 5.717], [1.296, 9.913, 3.222], [10.55, 9.868, 9.43], [10.583, 9.985, 5.471], [6.88, 2.163, 7.134], [4.135, 8.202, 10.687], [0.774, 5.329, 6.309], [9.157, 7.918, 9.35], [10.994, 10.248, 1.167], [10.767, 1.586, 0.383], [9.597, 5.862, 0.519], [8.193, 10.084, 9.474], [1.122, 2.869, 5.457], [1.248, 0.829, 2.217], [7.276, 4.475, 6.85], [8.309, 0.22, 2.629], [2.739, 3.918, 7.317], [8.207, 0.488, 0.258], [7.651, 5.563, 9.655], [0.413, 5.303, 1.51], [6.362, 3.824, 10.69], [2.052, 6.319, 3.273], [8.036, 10.642, 5.745], [3.219, 1.993, 5.065], [11.156, 7.705, 5.428], [5.692, 6.683, 0.956], [9.839, 0.7, 7.068], [3.304, 7.337, 6.777], [3.867, 8.048, 2.056], [0.063, 8.857, 7.444], [4.464, 1.538, 0.099], [0.336, 5.696, 10.428], [9.444, 5.842, 6.235], [9.605, 2.203, 2.386], [5.52, 0.312, 6.716], [0.023, 7.755, 2.371], [2.652, 6.342, 0.271], [1.365, 0.628, 4.563], [7.098, 6.241, 4.99], [4.332, 1.55, 2.744], [4.394, 2.557, 8.927], [6.228, 0.159, 1.535], [8.845, 1.379, 9.13], [6.244, 7.675, 3.298], [9.676, 0.983, 4.403], [5.803, 1.954, 5.007], [2.51, 4.206, 9.902], [1.593, 0.244, 10.893], [2.195, 6.667, 8.938], [9.047, 2.938, 7.371], [1.874, 1.869, 8.807]], "Si": [[0.508, 6.258, 2.812], [5.301, 1.492, 1.463], [4.464, 1.303, 4.325], [1.911, 4.227, 5.962], [10.851, 6.127, 5.528], [5.404, 7.192, 10.675], [7.757, 7.127, 9.109], [7.871, 0.362, 9.912], [2.116, 0.356, 9.377], [7.844, 5.913, 6.392], [5.065, 7.012, 2.431], [9.558, 11.208, 5.651], [0.692, 9.143, 1.912], [3.081, 7.88, 0.649], [0.515, 0.412, 0.813], [1.949, 5.676, 10.217], [4.794, 1.216, 9.781], [2.885, 3.147, 8.724]]}}, "run_times": ["melt and quench on the learned potential PET-MAD-S 1.6 (with VASP's single points, to correct its pressure), 4 runs (101 to 104 atoms): 3,390 to 3,725 s each on 4 vCPUs (Intel Xeon).", "r²SCAN+rVV10 relaxation in VASP, 6 runs (96 to 104 atoms): 247 to 1,153 s each on 16 vCPUs (AMD EPYC, Intel Xeon).", "r²SCAN response to a field in VASP, 4 runs (101 to 104 atoms): 919 to 1,781 s each on 16 vCPUs (AMD EPYC).", "r²SCAN response to a field in VASP (again, by damped steps, as the Born charges had missed their sum rule), 3 runs (101 to 104 atoms): 1,245 to 2,632 s each on 16 vCPUs (AMD EPYC, Intel Xeon).", "r²SCAN+rVV10 force constants in VASP, 4 runs (101 to 104 atoms): 441 to 637 s each on 16 vCPUs (AMD EPYC, Intel Xeon).", "r²SCAN+rVV10 elastic constants in VASP, 6 runs (96 to 104 atoms): 636 to 1,100 s each on 16 vCPUs (AMD EPYC, Intel Xeon).", "HSE06 levels in VASP, 4 runs (101 to 104 atoms): 143 to 245 s each on 16 vCPUs (AMD EPYC).", "r²SCAN optical spectrum in VASP, 4 runs (101 to 104 atoms): 465 to 765 s each on 16 vCPUs (AMD EPYC, Intel Xeon).", "melt and quench on the learned potential PET-MAD-S 1.6, 2 runs (96 to 104 atoms): 4,275 to 4,568 s each on 4 vCPUs (AMD EPYC)."]}